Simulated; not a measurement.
{"formula": "MgZnMoO4", "space_group": "Imma", "property": "orbital make-up of the electronic states", "method": {"name": "r²SCAN+U (U = 2.7 eV on Mo), with Löwdin's projections of the states", "program": "our DFT code", "known_error": "In our tests on eleven compounds of Cr to Ni, VASP's U, which acts on other orbitals than our DFT code's, gave the d states 1 to 9 points more of the valence edge, in one made the lowest empty state another band's, and moved the d states' centre up by up to 0.4 eV and the anion's p down by up to 0.6 in the five where those were compared, while another choice of orbitals often changes a share by 10 to 60% of itself."}, "notes": ["Our DFT code projects the states on free atoms' orbitals, made orthogonal by Löwdin's method, and our own script averages over energy, so counts and shares are approximate.", "A shell's centre is the mean energy of the middle 80% of its filled states, over all its element's atoms, and its marks are the means around their 10% and 90% points. Its count includes its share of the bonds, so a formally empty shell has one too.", "What a shell has below the lowest energy that is counted, as in the 2s bands of N, O and F, is left out, so its count can be short.", "In our tests against measurement (in arXiv:1505.05245 and arXiv:2007.11150), r²SCAN put the d states of Zn and Cd 1.6 to 3.2 eV too high.", "Energies are from the valence-band top, and states are counted down to −12 eV, or −17 for Zn 3d. A shell may have gaps between its marks, so its centre is a mean and needn't be a level. Weight in a distant band can pull a mark far out, and the centre too.", "The U lowers the filled states of the shell that it acts on and raises the empty ones, so these figures depend on its size.", "The shares of the highest filled and the lowest empty state are means over any states that are degenerate with them. Those within 0.3 eV can differ, since a flatter band nearby can outweigh that state.", "The rest of the states lies in shells that aren't named, such as most elements' outer s, or in no orbital, as between the atoms. Most metals' empty p shells aren't projected on, so their neighbours' counts and shares take in part of that weight.", "The remaining notes are on the crystal's structure and ground state.", "The gap in r²SCAN+U may be too narrow, but a U on Mo or W can also open a gap in a crystal that is really a metal.", "r²SCAN+U can choose the wrong magnetic order, or give one to a crystal that really has none."], "caution": "The crystal's structure or ground state is in some doubt; see the notes after the results.", "structure": {"cell": {"a": 6.059, "b": 5.993, "c": 8.604}, "sites": [["Mg", "4c", 0.25, 0.25, 0.25], ["Zn", "4e", 0, 0.25, 0.6335], ["Mo", "4a", 0, 0, 0], ["O", "8h", 0, 0.0143, 0.2307], ["O", "8i", 0.2393, 0.25, 0.0073]], "relaxed_in": "r²SCAN+U (U = 2.7 eV on Mo)", "starting_structure": "a calculated one from the Alexandria database"}, "values": {"filled_shells": {"Zn 3d": {"electrons_per_atom": 9.9, "centre_eV": -5.62, "lower_mark_eV": -6.6, "upper_mark_eV": -3.4}, "Mo 4d": {"electrons_per_atom": 3.8, "centre_eV": -4.08, "lower_mark_eV": -6.9, "upper_mark_eV": -0.5}, "O 2p": {"electrons_per_atom": 5.2, "centre_eV": -4.05, "lower_mark_eV": -6.5, "upper_mark_eV": -2.1}}, "shares_within_0.3_eV_of_the_valence_band_top_percent": {"Mo 4d": 47, "O 2p": 46, "Zn 3d": 2, "the rest": 5}, "shares_within_0.3_eV_of_the_conduction_band_bottom_percent": {"Mo 4d": 72, "O 2p": 24, "the rest": 4}, "shares_of_the_highest_filled_state_percent": {"O 2p": 48, "Mo 4d": 47, "Zn 3d": 2, "the rest": 3}, "shares_of_the_lowest_empty_state_percent": {"Mo 4d": 72, "O 2p": 24, "the rest": 4}}, "ground_state": {"method": "r²SCAN+U", "program": "our DFT code", "energy_above_hull_meV_per_atom": 17, "magnetic_order": "antiferromagnetic"}, "notes_on_the_results": {"notes": ["The remaining notes are on the crystal's structure and ground state.", "The electrons with a U may settle in several states, and this is the lowest that a search found in this cell.", "A U works against bonds between atoms of Mo or W, and favours moments in their place: in our tests with r²SCAN, it removed the pairs of MoO₂'s measured structure, and took the real La₂Mo₂O₇ from 9 to 67 meV per atom above the hull. Here such atoms have moments and lie near enough to bond, so those moments, the structure and any gap may be false, and the crystal may seem more stable than it is."]}, "run_times": {"this_property": ["Our DFT code, r²SCAN+U single point with density of states (14 atoms, 6×6×6 k-mesh, 13×13×13 k-mesh for the density of states, spin-polarised): 88 s on 16 vCPUs (AMD EPYC)."]}}